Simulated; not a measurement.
{"formula": "AgC2N3", "space_group": "Pnma", "property": "dielectric response", "method": {"name": "r²SCAN perturbation theory for the field, and r²SCAN+rVV10 finite displacements for the vibrations, at 0 K", "program": "dft", "known_error": "In our tests against measurements, in r²SCAN, electronic permittivities under 5, in transition metals' compounds, were typically 10% off (4 crystals)."}, "notes": ["The indices and the reflectance, at normal incidence, hold well below the gap and above the vibrations, and the polarisability is by Clausius and Mossotti's relation. A single permittivity is a mean over directions, and the single index and the reflectance follow from the mean electronic permittivity. The principal indices are listed lowest first, and the birefringence is their spread.", "Tensors have x along a and y in the plane of a and b, and a Born tensor is that of the atom at its site's listed position, with a row for each direction of the field. An element's sites are numbered in the structure's order.", "The listed frequencies are harmonic, at Γ and transverse, with each degenerate set given once, and a negative one is imaginary. Stability away from Γ wasn't calculated.", "The remaining notes are on the crystal's structure and ground state.", "The gap in r²SCAN+rVV10 is typically 20 to 30% too narrow, by our tests."], "caution": "The crystal's structure or ground state is in some doubt; see the notes after the results.", "structure": {"cell": {"a": 16.017, "b": 3.399, "c": 6.049}, "sites": [["Ag", "4c", 0.0815, 0.25, 0.103], ["C", "4c", 0.2753, 0.25, 0.9806], ["C", "4c", 0.4109, 0.25, 0.1092], ["N", "4c", 0.2025, 0.25, 0.972], ["N", "4c", 0.3553, 0.25, 0.9564], ["N", "4c", 0.4675, 0.25, 0.2307]], "relaxed_in": "r²SCAN+rVV10", "starting_structure": "a calculated one from the Materials Project"}, "values": {"static_permittivity": null, "electronic_permittivity": 3.63, "ionic_permittivity": null, "refractive_index": 1.9, "principal_refractive_indices": [1.642, 1.784, 2.236], "birefringence": 0.594, "reflectance_below_the_gap": 0.097, "electronic_polarisability_Å3_per_formula_unit": 9.18, "static_permittivity_tensor": null, "electronic_permittivity_tensor": [[5.0, 0, 0], [0, 2.7, 0], [0, 0, 3.18]], "born_charges_e": [{"site": "Ag", "mean": 1.14, "tensor": [[1.05, 0, -0.05], [0, 1.01, 0], [0.28, 0, 1.34]]}, {"site": "C1", "mean": 1.43, "tensor": [[3.65, 0, 0.07], [0, 0.35, 0], [-0.08, 0, 0.29]]}, {"site": "C2", "mean": 1.43, "tensor": [[2.45, 0, 1.78], [0, 0.31, 0], [1.51, 0, 1.54]]}, {"site": "N1", "mean": -1.05, "tensor": [[-1.96, 0, -0.18], [0, -0.59, 0], [-0.14, 0, -0.6]]}, {"site": "N2", "mean": -1.76, "tensor": [[-3.62, 0, -1.05], [0, -0.41, 0], [-0.66, 0, -1.25]]}, {"site": "N3", "mean": -1.19, "tensor": [[-1.57, 0, -0.65], [0, -0.67, 0], [-0.53, 0, -1.32]]}], "infrared_active_frequencies_cm-1": [-41, 32, 59, 63, 68, 87, 106, 149, 166, 238, 248, 283, 333, 468, 497, 502, 512, 633, 639, 952, 959, 1456, 1463, 2269, 2287, 2312, 2315], "permittivity_that_each_adds": null, "other_optical_frequencies_cm-1": [-60, -56, -55, 16, 21, 35, 42, 50, 51, 57, 59, 59, 82, 84, 114, 118, 131, 132, 175, 184, 202, 251, 269, 351, 469, 469, 470, 500, 509, 513, 514, 515, 630, 643, 960, 961, 1459, 1466, 2285, 2307, 2311, 2347], "highest_polar_longitudinal_frequency_cm-1": 2349}, "ground_state": {"method": "r²SCAN+rVV10", "program": "dft", "energy_above_hull_meV_per_atom": 423, "magnetic_order": "none"}, "notes_on_the_results": {"notes": ["The static permittivity is too unsure to count as a result. A vibration at Γ is imaginary, at 60i cm⁻¹, so in r²SCAN+rVV10 the crystal would distort, unless zero-point motion or heat holds it. The ions' response holds only at a minimum. Moving the atoms along the vibration at 60i cm⁻¹ would lower the space group to P2_1/c. From the electrons and the real vibrations alone, the static permittivity would be 6.26 along a, 7.46 along b and 8.90 along c, with a mean of 7.54.", "The lowest optical vibration's kinetic energy is 92% N, and the highest one's 64% C and 36% N.", "By site, the lowest vibration's kinetic energy is 73% N2 and 18% N1.", "The structure's symmetry forbids piezoelectricity.", "The remaining notes are on the crystal's structure and ground state.", "Another structure of this formula, one from the Materials Project in space group P3_121, lies 11 meV per atom below the crystal."]}, "run_times": {"this_property": ["r²SCAN+rVV10 finite-difference Γ-point phonons with their ground state (24 atoms, 30 k-points): 67 s on 16 vCPUs (AMD EPYC).", "r²SCAN DFPT permittivity and Born charges with their ground state (24 atoms, 30 k-points, 30-point k-mesh for the density and further k-points of its own for the field's response): 26 s on 16 vCPUs (AMD EPYC).", "Together these used 25 vCPU-minutes."]}}